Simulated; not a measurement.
{"formula": "Ti4Ni3Pt2", "space_group": "C2/m", "property": "Bader charges", "method": {"name": "r²SCAN, with Bader's analysis of the density", "program": "our DFT code", "known_error": "In our tests on over 100 crystals, our DFT code's and VASP's mean charges of an element differed by 0.01 e in the median, and by about 0.3 e at most, in perchlorates, where our DFT code's match a calculation with all the electrons."}, "notes": ["Sites are numbered by element in the order of the structure's list, and are given only where an element's atoms differ by 0.05 e or more.", "A Bader charge is not an oxidation state: in a salt it's usually smaller, and in an alloy it also counts how the atoms share the space.", "Our own script averages the atoms' charges, and gives any maximum of the density on a bond between two like atoms of a non-metal or metalloid to those atoms.", "Electrons between the atoms, as in an electride, count as an atom's unless the density has a maximum there.", "The values leave out spin–orbit coupling.", "The remaining notes are on the crystal's structure and ground state.", "r²SCAN can give a metal moments that are too large, or that the real one lacks, and can choose the wrong order."], "values": {"mean_charges_e": {"Ti": 1.34, "Ni": -0.66, "Pt": -1.7}, "charges_of_unlike_sites_e": {"Ti1": 1.37, "Ti2": 1.32, "Ni1": -0.74, "Ni2": -0.61}, "mean_basin_volumes_Å3": {"Ti": 9.9, "Ni": 14.1, "Pt": 21.6}}, "structure": {"cell": {"a": 8.407, "b": 3.805, "c": 8.186, "beta": 107.6}, "sites": [["Ti", "4i", 0.0266, 0, 0.3442], ["Ti", "4i", 0.3382, 0, 0.1087], ["Ni", "2a", 0, 0, 0], ["Ni", "4i", 0.342, 0, 0.4469], ["Pt", "4i", 0.3221, 0, 0.7744]], "relaxed_in": "r²SCAN", "starting_structure": "a calculated one from the Alexandria database"}, "ground_state": {"method": "r²SCAN", "program": "our DFT code", "energy_above_hull_meV_per_atom": 95, "magnetic_order": "antiferromagnetic"}, "run_times": {"this_property": ["Our DFT code, r²SCAN single point with Bader charges (18 atoms, 392 k-points, spin-polarised): 2.5 min on 16 vCPUs (AMD EPYC)."]}}